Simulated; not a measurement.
{"formula": "PdMo(NH3)4O4", "space_group": "I4_1/amd", "property": "Bader charges", "method": {"name": "r²SCAN+rVV10, with Bader's analysis of the density", "program": "our DFT code", "known_error": "In our tests on over 100 crystals, our DFT code's and VASP's mean charges of an element differed by 0.01 e in the median, and by about 0.3 e at most, in perchlorates, where our DFT code's match a calculation with all the electrons."}, "notes": ["A Bader charge is not an oxidation state: in a salt it's usually smaller, and in an alloy it also counts how the atoms share the space.", "Our own script averages the atoms' charges, and gives any maximum of the density on a bond between two like atoms of a non-metal or metalloid to those atoms.", "The remaining notes are on the crystal's structure and ground state.", "In a crystal of molecules, the gap in r²SCAN+rVV10 was typically 35 to 45% narrower than by G₀W₀ in our tests."], "values": {"mean_charges_e": {"Pd": 0.75, "Mo": 2.67, "O": -1.08, "N": -1.15, "H": 0.46}, "mean_basin_volumes_Å3": {"Pd": 21.4, "Mo": 11.8, "O": 19.7, "N": 15.2, "H": 3.0}}, "structure": {"origin_choice": 2, "cell": {"a": 7.394, "c": 15.436}, "sites": [["Pd", "4a", 0, 0.75, 0.125], ["Mo", "4b", 0, 0.25, 0.375], ["O", "16h", 0, 0.0538, 0.3094], ["N", "16h", 0, 0.0264, 0.1254], ["H", "16h", 0, 0.0614, 0.19], ["H", "32i", 0.1113, 0.0835, 0.0968]], "relaxed_in": "r²SCAN+rVV10", "starting_structure": "a measured one from the Crystallography Open Database"}, "ground_state": {"method": "r²SCAN+rVV10", "program": "our DFT code", "energy_above_hull_meV_per_atom": 0, "magnetic_order": "none"}, "run_times": {"this_property": ["Our DFT code, r²SCAN+rVV10 single point with Bader charges (44 atoms, 5×5×5 k-mesh): 18 s on 16 vCPUs (Intel Xeon)."]}}